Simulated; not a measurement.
{"formula": "Tl2GeIBrCl2", "space_group": "I4mm", "property": "Bader charges", "method": {"name": "r²SCAN+rVV10, with Bader's analysis of the density", "program": "our DFT code", "known_error": "In our tests on over 100 crystals, our DFT code's and VASP's mean charges of an element differed by 0.01 e in the median, and by about 0.3 e at most, in perchlorates, where our DFT code's match a calculation with all the electrons."}, "notes": ["A Bader charge is not an oxidation state: in a salt it's usually smaller, and in an alloy it also counts how the atoms share the space.", "Our own script averages the atoms' charges, and gives any maximum of the density on a bond between two like atoms of a non-metal or metalloid to those atoms.", "The values leave out spin–orbit coupling.", "The remaining notes are on the crystal's structure and ground state.", "Without spin–orbit coupling, the gap in r²SCAN+rVV10 of a halide of Tl or Pb is typically about 10% too narrow."], "values": {"mean_charges_e": {"Tl": 0.72, "Ge": 1.09, "I": -0.55, "Br": -0.63, "Cl": -0.67}, "mean_basin_volumes_Å3": {"Tl": 32.5, "Ge": 15.6, "I": 49.0, "Br": 40.2, "Cl": 26.9}}, "structure": {"cell": {"a": 5.133, "c": 17.015}, "sites": [["Tl", "2a", 0, 0, 0], ["Tl", "2a", 0, 0, 0.2701], ["Ge", "2a", 0, 0, 0.6232], ["I", "2a", 0, 0, 0.804], ["Br", "2a", 0, 0, 0.4641], ["Cl", "4b", 0, 0.5, 0.1274]], "relaxed_in": "r²SCAN+rVV10", "starting_structure": "a calculated one from the Open Quantum Materials Database"}, "ground_state": {"method": "r²SCAN+rVV10", "program": "our DFT code", "energy_above_hull_meV_per_atom": 30, "magnetic_order": "none"}, "run_times": {"this_property": ["Our DFT code, r²SCAN+rVV10 single point with Bader charges (7 atoms, 200 k-points): 26 s on 4 vCPUs (Intel Xeon)."]}}